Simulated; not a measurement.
{"formula": "YCuSnSe3", "space_group": "P2_1/m", "property": "electric field gradients and quadrupole couplings", "method": {"name": "r²SCAN", "program": "dft", "known_error": "In our tests on 74 crystals, 83 quadrupole couplings of various elements lay typically 10% from the measured ones, and within 25% four times in five, though small ones can be far off."}, "notes": ["The gradients are for atoms at rest. Vzz is the tensor's principal value of largest size. A coupling is the size of eQVzz/h, for the isotope's tabulated quadrupole moment Q (Stone, IAEA, INDC(NDS)-0833, 2021). A site's number counts its element's sites in the structure's order.", "Spin–orbit coupling is left out, which can move the gradients at and beside Sn. In our tests it moved some heavy elements' by next to nothing, and Bi's in Bi₂Se₃ by over half.", "The remaining notes are on the crystal's structure and ground state.", "r²SCAN puts Cu's and Ag's filled d levels too high, so such a compound's gap is typically 0.6 to 1.1 eV too narrow, and can close."], "caution": "Some of these results are doubtful; see the notes after them.", "structure": {"cell": {"a": 4.146, "b": 10.649, "c": 6.991, "beta": 106.7}, "sites": [["Y", "2a", 0, 0, 0], ["Cu", "2e", 0.4377, 0.25, 0.9417], ["Sn", "2e", 0.6023, 0.25, 0.5153], ["Se", "2e", 0.0638, 0.25, 0.158], ["Se", "4f", 0.3651, 0.0658, 0.724]], "relaxed_in": "r²SCAN", "starting_structure": "a calculated one from the Alexandria database"}, "values": {"sites": {"Y": {"Vzz_1e21_V_per_m2": -1.57, "asymmetry": 0.88}, "Cu": {"Vzz_1e21_V_per_m2": 1.83, "asymmetry": 0.33, "Vzz_axis": "towards a neighbouring Se", "isotope": "63Cu", "quadrupole_coupling_size_MHz": 9.74, "highest_NQR_line_MHz": 4.96}, "Sn": {"Vzz_1e21_V_per_m2": -5.99, "asymmetry": 0.39}, "Se1": {"Vzz_1e21_V_per_m2": -13.2, "asymmetry": 0.68}, "Se2": {"Vzz_1e21_V_per_m2": -10.3, "asymmetry": 0.72}}}, "ground_state": {"method": "r²SCAN", "program": "dft", "energy_above_hull_meV_per_atom": 31, "magnetic_order": "none"}, "notes_on_the_results": {"notes": ["By Löwdin's projections, Cu's d orbitals hold 9.80 electrons, and dxy + dx²−y² − (dxz + dyz)/2 − dz² is −0.03, with z along the axis of Vzz. These counts move charge from anions to cations, so they compare only between sites with like neighbours, and to about 0.03 electron. A positive imbalance makes Vzz more positive, but uneven p orbitals, which aren't counted, often outweigh it.", "Where the asymmetry is near 1, Vzz's sign and axis say little."]}, "run_times": {"this_property": ["r²SCAN single point with electric field gradients (12 atoms, 144 k-points): 30 s on 4 vCPUs (AMD EPYC).", "r²SCAN single point (12 atoms, 144 k-points): 45 s on 4 vCPUs (AMD EPYC).", "Together these used 5.0 vCPU-minutes."]}}